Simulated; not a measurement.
{"what": "the Si 2p and O 1s XPS lines at a defect", "defect": "a dangling bond on Si, backed by two Si and one O", "place": "0.6 Å into the Si from interface 1, the upper (001) face of Si under SiO₂", "stack": "Al-doped HfO₂/SiO₂ on Si(001)", "series": ["XPS lines: the dangling bonds of one stack, in a stack of Al-doped HfO₂/SiO₂ on Si(001)"], "model": "The clean cell has 290 atoms and is 10.9 × 10.9 Å in the plane. It repeats 16 Å of Si, 6 Å of amorphous SiO₂, 11 Å of amorphous HfO₂ and 5 Å of amorphous SiO₂, with no vacuum. The cell is a periodic stack of 16 Å of Si(001), at its own r²SCAN lattice in the plane, and 11 Å of amorphous HfO₂, of about 9.2 g/cm³, with 6 Å of amorphous SiO₂ between them on each side. Two Al atoms (1.7×10¹⁴ cm⁻²) lie at each interface of the SiO₂ with the HfO₂, as a dipole layer. The channel's two faces have 24 Si–O and 4 Si–H bonds, and 2 Si–Si between their own atoms. The film has just enough oxygen to close every shell. The learned potentials NEP89 and PET-MAD melted the film and cooled it over about 160 ps, with restraints that kept the faces' chosen bonds, the layers and a small dipole, and kept it from crystallising. It was chosen from several such quenches for a clean gap and a weak field in the channel, in r²SCAN. r²SCAN made and undid 24 defects in it, to let it settle, and relaxed its atoms and its period. A real interface has many local structures, and this is only one model.", "method": "XPS binding energies by ΔSCF in VASP 6.6.1, with plane waves to 420 eV and PAW potentials, in the screened hybrid HSE06, the meta-GGA r²SCAN and the GGA PBEsol, each self-consistent. A binding energy is the total energy with one core electron taken from one atom, less the ground state's, with the atoms held. The valence electrons relax about the hole. The hole is spherical and has no spin, and the other core electrons are frozen, so there are no multiplets, spin–orbit splittings, satellites or widths. The structures were relaxed beforehand in our DFT code's HSE06. The runs have the one k-point (¼, ¼, ¼). The electron leaves the cell, and the hole's periodic images are removed by this study's own solution of Komsa and Pasquarello's model, with the layers' calculated optical permittivities. That leaves a lone hole at its nearest interface, with the thick layer on each side going on for ever, and with any layer of under 8.5 Å between them as it is. No layer has free carriers. The defect has the lowest form that a search found near its site, from starts that were built by rule or proposed by learned potentials. It's named as it was built, and its bonds show what it became. Only a few of the added and near atoms have a hole. Most near ones were picked for a bond to an added atom or for the largest change of their potential in our DFT code, so they aren't typical. Each charge has the spin that a search for lower electronic states found in our DFT code, and keeps it with the hole. Of the charges that stayed at the defect, those given are up to three that HSE06 has lowest as the Fermi level crosses the gap of Si, with the one at its top, and the neutral one of a bare O vacancy. None under −4 was tried, and those over +4 only for some impurities and added protons. The defect's own images are removed by that model too, with static permittivities, and its cell is lined up with the clean stack at the far atoms. The PAW files are Al_GW, H, Hf_sv_GW, O and Si_GW. VASP's warning from BRMIX comes once, as a charged cell's run starts from neutral atoms' densities, and is harmless there. Where mixing didn't settle, a run went on by direct minimisation, and any error from FEXCP is that first try's.", "known_errors": "Against measurements, this study's HSE06 values (r²SCAN's at metals) were off on average by 0.32 eV (28.4%) in 55 shifts of atoms at interfaces or defects (with the right sign in 50 of the 51 of 0.3 eV or more), 0.33 eV (12.1%) in 16 shifts between layers (with the right sign in 16 of the 16 of 0.3 eV or more) and 0.42 eV (42% of a typical shift of 1 eV) in 38 lines counted from another element's or from a metal's Fermi level. Our marks are 25% with nine right signs in ten for each of the first two groups, and 0.5 eV for the third. By those, the first misses. Without GeO₂'s values, whose miss led us to change Ge's PAW file, the first group was 0.29 eV (26.6%) off, and the first misses. 49 more measured values have no calculated one. A measured peak's assignment to a bonding is itself often inferred, and some were measured on another shell, as Ga's and Ge's 3d. Of the shifts in the first two groups, Si's 36 were 0.20 eV (10.8%) off; O's 12 were 0.50 eV (32.1%) off. As a test of the frozen core, HSE06's shifts between gas molecules were set against all-electron ΔSCF in PySCF: Si 2p was, on average over 5 shifts, 0.26 eV (12%) too large; O 1s was, on average over 15 shifts, 0.02 eV (1%) off. In r²SCAN, a cell of twice the area moved six shifts in three clean stacks by up to 0.04 eV (4% of a shift of 1 eV), and a 4 × 4 mesh of k-points by up to 0.01. A shift between two layers includes this model's interface dipole. Its error can only be judged from the band offsets, which have the functional's own error too. Over this study's defects the size checks average 0.02, 0.03 and 0.07 eV at charges 0, ±1 and ±2 (about 9, 3 and 6% of the initial-state changes), though far-reaching forms have none. At ±3 and ±4, where few have one, the correction for the defect's images averages 0.4 eV (25%). No higher charge has one, so those are the least sure. ", "notes": ["An unpaired electron splits the lines of the atoms that it lies on, and the values are of the mean.", "A hole and its periodic images can pull an empty level under the filled ones, and the lowest state then has electrons in that level, which sudden photoemission need not put there. Where that happened or was likely, or the run didn't settle, the value is instead that of the state which direct minimisation reaches from the ground state's orbitals, with no empty bands, of which VASP warns. That is so in r²SCAN and PBEsol for O247 in the clean stack, O225 in the clean stack and O262 in the clean stack.", "No value is given where it wasn't run, as r²SCAN's hole had drawn electrons into an empty level. That is so in HSE06 for Si90 in charge +1 and Si90 in charge 0.", "No value is given where the hole pulls an empty level under the filled ones, and draws electrons into it, which sudden photoemission need not do. That is so in r²SCAN and PBEsol for Si90 in charge +1, O97 in charge +1 and Si90 in charge 0."], "conventions": "A shift is positive where the binding energy is higher, and counts from a layer's mean line in the clean stack: Si 2p from that of the Si and O 1s from that of the amorphous SiO₂ between interfaces 1 and 2. A mean line is that of the layer's regular inner atoms, with their mean initial state and the mean screening of up to three of them. A shift's initial-state part is that of the core's Kohn–Sham level in the ground state, and its final-state part is the rest, which comes from how the hole is screened. Each binding energy is calculated as a difference from the same line in a gas, and put on an absolute scale by the measured Si 2p at 107.3 eV in SiH₄ (as given in Ozaki, arXiv:1607.05544, 2016) and O 1s at 539.9 eV in H₂O (as given in Huang, J. Chem. Theory Comput., 20, 7990, 2024). A shift uses no measured value. The valence edge of Si is its bulk's, at the layer's middle in the clean stack, in each functional's own bands, and a crystal's includes spin–orbit coupling. Its distance from this cell's last filled level is our DFT code's, with r²SCAN's for PBEsol. A measurement from the Fermi level is higher by that level's height over the edge. An IAO charge is an atom's charge in our DFT code's intrinsic atomic orbitals, in HSE06, without the hole. Atoms keep their numbers in the clean stack. A depth counts from the plane that divides two layers, which an interface's own atoms can lie on either side of. Interface 1 is the upper (001) face of Si under SiO₂. Interface 2 is the first interface of SiO₂ with HfO₂. Interface 3 is the second interface of SiO₂ with HfO₂. Interface 4 is the lower (001) face of Si under SiO₂. Added atoms follow the last. A change is an atom's binding energy with the defect, less its own in the clean stack. Places in Å count from the defect's centre, with z across the layers. A size check is what a cell of twice the area, relaxed again, would add to a line's initial-state part, going by the potential at that atom in our DFT code's HSE06. The values don't include it.", "mean_lines_of_the_clean_stack": [{"line": "Si 2p", "layer": "Si", "inner_atoms": 64, "of_which_a_hole_counts_in_the_mean": 1, "shift_eV": "the zero", "Si 2p binding energy from the valence edge of Si, eV": {"HSE06": 99.14, "r²SCAN": 99.28, "PBEsol": 99.59}, "standard_deviation_of_their_initial_state_shifts_in_PBEsol_eV": 0.08, "slope_of_the_layer's_initial_state_shifts_along_z_in_PBEsol_eV_per_nm": -0.09, "part of the line that is screening by the other layers, in the continuum model, eV": 0.02}, {"line": "Si 2p", "layer": "amorphous SiO₂ between interfaces 1 and 2", "inner_atoms": 9, "of_which_a_hole_counts_in_the_mean": 3, "shift_eV": {"HSE06": 3.48, "r²SCAN": 3.59, "PBEsol": 3.23}, "Si 2p binding energy from the valence edge of Si, eV": {"HSE06": 102.62, "r²SCAN": 102.87, "PBEsol": 102.82}, "standard_deviation_of_their_initial_state_shifts_in_PBEsol_eV": 0.15, "slope_of_the_layer's_initial_state_shifts_along_z_in_PBEsol_eV_per_nm": 0.28, "part of the line that is screening by the other layers, in the continuum model, eV": -0.55}, {"line": "O 1s", "layer": "amorphous SiO₂ between interfaces 1 and 2", "inner_atoms": 15, "of_which_a_hole_counts_in_the_mean": 3, "shift_eV": "the zero", "O 1s binding energy from the valence edge of Si, eV": {"HSE06": 531.89, "r²SCAN": 532.21, "PBEsol": 532.38}, "standard_deviation_of_their_initial_state_shifts_in_PBEsol_eV": 0.19, "slope_of_the_layer's_initial_state_shifts_along_z_in_PBEsol_eV_per_nm": 0.28, "part of the line that is screening by the other layers, in the continuum model, eV": -0.5}, {"line": "O 1s", "layer": "amorphous HfO₂", "inner_atoms": 29, "of_which_a_hole_counts_in_the_mean": 3, "shift_eV": {"HSE06": -0.98, "r²SCAN": -1.03, "PBEsol": -0.97}, "O 1s binding energy from the valence edge of Si, eV": {"HSE06": 530.91, "r²SCAN": 531.18, "PBEsol": 531.4}, "standard_deviation_of_their_initial_state_shifts_in_PBEsol_eV": 0.23, "slope_of_the_layer's_initial_state_shifts_along_z_in_PBEsol_eV_per_nm": 0.3, "part of the line that is screening by the other layers, in the continuum model, eV": 0.01}, {"line": "Si 2p", "layer": "amorphous SiO₂ between interfaces 3 and 4", "inner_atoms": 11, "of_which_a_hole_counts_in_the_mean": 3, "shift_eV": {"HSE06": 4.02, "r²SCAN": 4.1, "PBEsol": 3.7}, "Si 2p binding energy from the valence edge of Si, eV": {"HSE06": 103.16, "r²SCAN": 103.38, "PBEsol": 103.29}, "standard_deviation_of_their_initial_state_shifts_in_PBEsol_eV": 0.36, "slope_of_the_layer's_initial_state_shifts_along_z_in_PBEsol_eV_per_nm": -0.41, "part of the line that is screening by the other layers, in the continuum model, eV": -0.6}, {"line": "O 1s", "layer": "amorphous SiO₂ between interfaces 3 and 4", "inner_atoms": 17, "of_which_a_hole_counts_in_the_mean": 3, "shift_eV": {"HSE06": 0.17, "r²SCAN": 0.14, "PBEsol": 0.11}, "O 1s binding energy from the valence edge of Si, eV": {"HSE06": 532.05, "r²SCAN": 532.35, "PBEsol": 532.49}, "standard_deviation_of_their_initial_state_shifts_in_PBEsol_eV": 0.29, "slope_of_the_layer's_initial_state_shifts_along_z_in_PBEsol_eV_per_nm": -0.41, "part of the line that is screening by the other layers, in the continuum model, eV": -0.64}], "the_same_atoms_in_the_clean_stack": [{"atom": "Si90", "place": "0.6 Å into the Si from interface 1", "bonds_angstrom": {"H101": 1.483, "O97": 1.642, "Si81": 2.329, "Si82": 2.331}, "iao_charge": 0.69, "Si 2p shift, eV": {"HSE06": 0.88, "r²SCAN": 0.94, "PBEsol": 0.8}, "parts_of_PBEsol's_shift_eV": {"initial_state": 0.17, "final_state": 0.63}}, {"atom": "O97", "place": "at interface 1", "bonds_angstrom": {"Si89": 1.629, "Si90": 1.642}, "bond_angles_degrees": [146], "iao_charge": -0.9, "O 1s shift, eV": {"HSE06": -1.12, "r²SCAN": -1.09, "PBEsol": -1.08}, "parts_of_PBEsol's_shift_eV": {"initial_state": 0.0, "final_state": -1.08}}], "with_the_defect": [{"charge": "+1", "net_spin_moment_mu_B": 0, "Fermi levels at which our DFT code's HSE06 has it lowest of the charges that stayed at the defect, in eV over the valence edge of Si where that layer comes nearest, in a gap of 1.13 eV": [0.0, 0.3], "place": "1.0 Å into the Si from interface 1", "atoms_with_a_hole": [{"atom": "Si90", "which": "0.0 Å from the defect's centre", "place": "1.0 Å into the Si from interface 1", "bonds_angstrom": {"O97": 1.598, "Si81": 2.275, "Si82": 2.276}, "bond_angles_degrees": [112, 113, 129], "iao_charge": 0.86, "size_check_eV": -0.04}, {"atom": "O97", "which": "1.6 Å from the defect's centre", "place": "0.2 Å into the Si from interface 1", "bonds_angstrom": {"Si90": 1.598, "Si89": 1.666}, "bond_angles_degrees": [137], "iao_charge": -0.86, "O 1s shift, eV": {"HSE06": -0.26}, "change_eV": {"HSE06": 0.85}, "size_check_eV": -0.03}], "near_atoms_angstrom": {"Si90": [0.0, 0.0, 0.0], "O97": [-0.96, -0.94, 0.86], "Si81": [-1.11, 1.74, -0.95], "Si82": [1.81, -1.13, -0.79], "Si89": [-2.06, -2.16, 0.57], "Si74": [0.33, -2.42, -2.18], "Si73": [-2.46, 0.22, -2.18], "Si77": [3.09, 0.34, -2.1], "Si76": [0.39, 3.08, -2.12], "Si65": [-1.05, -1.07, -3.52], "Si91": [-2.64, 2.78, 0.47], "Si93": [2.68, -2.76, 0.72], "Si83": [-1.03, -3.76, -0.8], "Si86": [-3.79, -1.05, -0.63], "O102": [-1.78, 3.25, 1.75], "O100": [-2.28, -2.77, 2.05], "Si66": [1.69, 1.66, -3.47]}, "PBEsol's initial-state changes of the near atoms' lines, with no hole, eV": {"Si90 2p": 1.45, "O97 1s": 0.99, "Si81 2p": 0.72, "Si82 2p": 0.7, "Si89 2p": 0.48, "Si74 2p": 0.5, "Si73 2p": 0.5, "Si77 2p": 0.33, "Si76 2p": 0.33, "Si65 2p": 0.34, "Si91 2p": 0.43, "Si93 2p": 0.39, "Si83 2p": 0.31, "Si86 2p": 0.33, "O102 1s": 0.33, "O100 1s": 0.33, "Si66 2p": 0.29}}, {"charge": "0", "net_spin_moment_mu_B": 1, "hirshfeld_spins_in_dft's_HSE06": {"Si90": 0.59}, "Fermi levels at which our DFT code's HSE06 has it lowest of the charges that stayed at the defect, in eV over the valence edge of Si where that layer comes nearest, in a gap of 1.13 eV": [0.3, 1.13], "place": "0.6 Å into the Si from interface 1", "atoms_with_a_hole": [{"atom": "Si90", "which": "0.0 Å from the defect's centre", "place": "0.6 Å into the Si from interface 1", "bonds_angstrom": {"O97": 1.645, "Si81": 2.326, "Si82": 2.327}, "bond_angles_degrees": [104, 105, 113], "iao_charge": 0.55, "size_check_eV": 0.0}, {"atom": "O97", "which": "1.6 Å from the defect's centre", "place": "0.1 Å into the Si from interface 1", "bonds_angstrom": {"Si89": 1.633, "Si90": 1.645}, "bond_angles_degrees": [147], "iao_charge": -0.89, "O 1s shift, eV": {"HSE06": -1.19, "r²SCAN": -1.17, "PBEsol": -1.15}, "parts_of_PBEsol's_shift_eV": {"initial_state": 0.1, "final_state": -1.25}, "change_eV": {"HSE06": -0.07, "r²SCAN": -0.08, "PBEsol": -0.08}, "parts_of_PBEsol's_change_eV": {"initial_state": 0.1, "final_state": -0.18}, "size_check_eV": 0.0}], "near_atoms_angstrom": {"Si90": [0.0, 0.0, 0.0], "O97": [-1.1, -1.1, 0.53], "Si81": [-1.21, 1.47, -1.34], "Si82": [1.55, -1.26, -1.19], "Si89": [-2.16, -2.28, 0.13], "Si73": [-2.59, 0.08, -2.61], "Si74": [0.21, -2.58, -2.62], "Si91": [-2.75, 2.6, -0.02], "Si93": [2.52, -2.89, 0.23], "Si76": [0.22, 2.88, -2.53], "Si77": [2.92, 0.14, -2.51], "O102": [-1.94, 3.11, 1.29], "O104": [2.94, -2.26, 1.66], "O100": [-2.47, -2.96, 1.58], "O202": [1.28, 2.61, 3.04], "O98": [-3.88, 1.55, 0.53], "Si86": [-3.91, -1.21, -1.09]}, "PBEsol's initial-state changes of the near atoms' lines, with no hole, eV": {"Si90 2p": 0.16, "O97 1s": 0.1, "Si81 2p": 0.07, "Si82 2p": 0.07, "Si89 2p": 0.03, "Si73 2p": 0.02, "Si74 2p": 0.01, "Si91 2p": 0.0, "Si93 2p": 0.0, "Si76 2p": 0.01, "Si77 2p": 0.0, "O102 1s": 0.0, "O104 1s": 0.0, "O100 1s": 0.03, "O202 1s": -0.01, "O98 1s": 0.01, "Si86 2p": 0.02}}], "median minutes for one hole on 32 CPUs, with each functional starting from the last one's orbitals": {"PBEsol": 6.6, "r²SCAN": 9.4, "HSE06": 52.8}, "run_times": ["single points of the ground state in VASP, in PBEsol, then r²SCAN, then HSE06, 3 runs (289 to 290 atoms): 4,934 to 7,484 s each on 32 vCPUs (AMD EPYC, Intel Xeon).", "single points with a core hole in VASP, in PBEsol, then r²SCAN, then HSE06, 20 runs (289 to 290 atoms): 2,693 to 10,588 s each on 32 vCPUs (AMD EPYC, Intel Xeon).", "single points with a core hole and no empty bands in VASP, from PBEsol's ground state, in PBEsol, then r²SCAN, 3 runs (290 atoms): 857 to 1,631 s each on 32 vCPUs (AMD EPYC, Intel Xeon).", "single points with a core hole in VASP, in PBEsol, then r²SCAN, 2 runs (289 atoms): 1,582 to 2,559 s each on 32 vCPUs (AMD EPYC)."]}